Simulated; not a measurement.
{"formula": "GaAlO3", "space_group": "C2/m", "property": "band gap's change with temperature", "method": {"name": "the non-adiabatic theory of Allen, Heine and Cardona, with r²SCAN's electrons and harmonic phonons from displaced atoms in a supercell, and a learned potential's thermal expansion", "program": "VASP 6.6.1, with our DFT code for the Born charges, the electronic permittivity and the expansion's effect on the gap; UPET 0.3.1 for the learned potentials; phonopy 4.13.0 to test the phonons; and our own scripts for the force constants, the longest polar waves, Fröhlich's estimate and the expansion", "known_error": "In our tests on tetrahedral group IV, III–V and II–VI semiconductors, 12 slopes near 300 K were typically 12% off measurement, mostly too gentle, and 15 zero-point shifts 40% off (most against the values in Miglio et al., arXiv:2011.12765), mostly too large in size, but other crystals may err far more: in LiH the method missed nearly all of the gap's measured fall from 0 to 300 K."}, "notes": ["Each shift, and each change of the cell, is from the static crystal, whose atoms are at rest. A band edge's shift is positive upward in energy. The edges' wave vectors are the ground state's, and a real or warm crystal may order its valleys otherwise. Excitons, spin–orbit coupling and the phonons' anharmonicity are left out.", "The thermal expansion is by the quasi-harmonic approximation to first order, in the learned potential PET-OMAD, on a structure that the potential relaxed and DFT didn't. Its strains are put on the cell that is given, and DFT gives their effect on the gap.", "Such potentials' expansions are typically 10 to 20% off measurement, and sometimes far more, and they often err on which axis expands more.", "The phonons were calculated in one supercell, of 120 atoms and with one wave vector for its electrons, and interpolated to a mesh of 24×24×16, with a correction for longer polar waves.", "A broadening of the levels by 20 meV leaves the polar phonons' part of the slope unsure by about 20%, and usually too steep.", "Fröhlich's binding, αħω, is what the field of the polar phonons alone would give a carrier at its band edge, and is only for comparison. Its mass is the square of the mean of √m over directions and over the edge's bands, a polar phonon's energy from the edge.", "A band edge's k is in the reciprocal vectors of the cell that is given.", "The gap at 300 K is the ground state's gap plus the shift, so it has that gap's error.", "The remaining notes are on the crystal's structure and ground state.", "The gap in r²SCAN is typically 20 to 30% too narrow, by our tests."], "values": {"slope_at_300_K_meV_per_K": -0.69, "zero_point_shift_meV": -648, "shift_at_300_K_meV": -745, "change_from_0_to_300_K_meV": -97, "band_gap_at_300_K_in_r²SCAN_eV": 3.25, "by_vibrations_at_a_fixed_lattice": {"slope_at_300_K_meV_per_K": -0.57, "zero_point_shift_meV": -579, "shift_at_300_K_meV": -660}, "by_thermal_expansion": {"slope_at_300_K_meV_per_K": -0.12, "zero_point_shift_meV": -69, "shift_at_300_K_meV": -85}, "valence_edge_at_a_fixed_lattice": {"at": "the zone-boundary point k = (1, 0, −0.5)", "slope_at_300_K_meV_per_K": 0.32, "zero_point_shift_meV": 378, "shift_at_300_K_meV": 420}, "conduction_edge_at_a_fixed_lattice": {"at": "Γ", "slope_at_300_K_meV_per_K": -0.26, "zero_point_shift_meV": -201, "shift_at_300_K_meV": -239}, "frohlich_coupling": {"hole": 5.0, "electron": 1.5}, "frohlich_binding_meV": {"hole": 426, "electron": 126}, "frohlich_mass_m_e": {"hole": 4.0, "electron": 0.35}, "mean_electronic_permittivity": 3.3, "mean_static_permittivity": 9.5, "mean_polar_phonon_meV": 85, "mean_phonon_meV": 56, "rms_displacement_along_one_axis_pm": {"O": {"0 K": 5.0, "300 K": 6.8}, "Al": {"0 K": 4.3, "300 K": 6.1}, "Ga": {"0 K": 3.5, "300 K": 6.0}}, "volume_change_in_a_learned_potential_percent": {"0 K": 0.91, "300 K": 1.13}, "axes_change_at_300_K_in_a_learned_potential_percent": {"a": 0.15, "b": 0.46, "c": 0.5}}, "measured": ["Measured on AlGaO3 (alloy, R-3c): band gap 6.45 eV (film, XPS energy-loss onset)."], "structure": {"cell": {"a": 12.003, "b": 2.954, "c": 5.724, "beta": 104.26}, "sites": [["Ga", "4i", 0.0915, 0, 0.2969], ["Al", "4i", 0.3399, 0, 0.1816], ["O", "4i", 0.1651, 0, 0.6174], ["O", "4i", 0.1751, 0, 0.0611], ["O", "4i", 0.4988, 0, 0.2409]], "relaxed_in": "r²SCAN", "starting_structure": "an ordered model of a disordered alloy, made by putting other elements into a structure from the Materials Project or the Crystallography Open Database and relaxing it with the learned potential PET-OMat"}, "ground_state": {"method": "r²SCAN", "program": "our DFT code", "energy_above_hull_meV_per_atom": 2, "band_gap_eV": 3.99, "magnetic_order": "none"}, "notes_on_the_results": {"notes": ["A second learned potential, PET-MAD, gives its own expansion, likewise of a structure that it relaxed, which moves the gap by −64 meV at 0 K and −81 meV at 300 K, with a slope of −0.121 meV/K.", "Halving that mesh moves the shifts at 0 and 300 K by 14 and 12 meV, and the slope by 0.01 meV/K.", "In VASP's runs for the vibrations, the gap between the wave vectors of the ground state's edges is 3.93 eV before any shift."]}, "run_times": {"this_property": ["Our DFT code, r²SCAN single point, 8 runs (10 atoms): from 7 s (96 k-points) to 13 s (450 k-points) on 4 vCPUs (AMD EPYC), summing to 94 s.", "Our DFT code, r²SCAN DFPT permittivity and Born charges with their ground state (10 atoms, 96 k-points, 96-point k-mesh for the density and further k-points of its own for the field's response): 9 s on 16 vCPUs (AMD EPYC).", "The learned potential PET-OMAD, relaxation, and quasi-harmonic phonons in supercells (10-atom unit cell): 4.6 min on 4 vCPUs (Intel Xeon).", "Our DFT code, r²SCAN single point with band energies, 10 runs (10 atoms, 96 k-points): from 5 s (bands at 8 k-points) to 10 s (bands at 86 k-points) on 4 vCPUs, summing to 86 s.", "The learned potential PET-MAD, relaxation, and quasi-harmonic phonons in supercells (10-atom unit cell): 4.8 min on 4 vCPUs (Intel Xeon)."]}}